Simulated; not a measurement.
{"formula": "Sr4Bi2S", "space_group": "I4/mmm", "property": "electric field gradients and quadrupole couplings", "method": {"name": "r²SCAN+rVV10", "program": "dft", "known_error": "In our tests on 74 crystals, 83 quadrupole couplings of various elements lay typically 10% from the measured ones, and within 25% four times in five, though small ones can be far off."}, "notes": ["The gradients are for atoms at rest. Vzz is the tensor's principal value of largest size. A coupling is the size of eQVzz/h, for the isotope's tabulated quadrupole moment Q (Stone, IAEA, INDC(NDS)-0833, 2021, and for Bi arXiv:2503.19488). A site's number counts its element's sites in the structure's order. The gradients are calculated with harder PAW data than usual, which can change the gradients at elements other than Bi by about a tenth.", "Spin–orbit coupling is left out, which can move the gradients at and beside Bi. In our tests it moved some heavy elements' by next to nothing, and Bi's in Bi₂Se₃ by over half.", "The remaining notes are on the crystal's structure and ground state.", "The ground state's two gaps alone don't show whether spin–orbit coupling has inverted the bands.", "Without spin–orbit coupling, the gap in r²SCAN+rVV10 of a compound of Pb, Bi or Po can be far wider than the real one, as it is in PbTe and Bi₂Te₃.", "With spin–orbit coupling a gap in r²SCAN+rVV10 is usually too narrow, unless the bands are inverted, so it needn't be nearer the real one than the gap without."], "values": {"sites": {"Sr1": {"Vzz_1e21_V_per_m2": -11.5, "asymmetry": 0.15, "isotope": "87Sr", "quadrupole_coupling_size_MHz": 84.9, "highest_NQR_line_MHz": 14.1}, "Sr2": {"Vzz_1e21_V_per_m2": -6.98, "asymmetry": 0.0, "isotope": "87Sr", "quadrupole_coupling_size_MHz": 51.5, "highest_NQR_line_MHz": 8.58}, "Bi": {"Vzz_1e21_V_per_m2": -27.7, "asymmetry": 0.0, "Vzz_axis": "along c (towards a neighbouring Sr)", "isotope": "209Bi", "quadrupole_coupling_size_MHz": 282, "highest_NQR_line_MHz": 47.0}, "S": {"Vzz_1e21_V_per_m2": 4.62, "asymmetry": 0.0, "isotope": "33S", "quadrupole_coupling_size_MHz": 7.75, "highest_NQR_line_MHz": 3.87}}}, "structure": {"cell": {"a": 5.476, "c": 17.468}, "sites": [["Sr", "4c", 0, 0.5, 0], ["Sr", "4e", 0, 0, 0.1757], ["Bi", "4e", 0, 0, 0.3661], ["S", "2a", 0, 0, 0]], "relaxed_in": "r²SCAN+rVV10", "starting_structure": "a calculated one from the Open Quantum Materials Database"}, "ground_state": {"method": "r²SCAN+rVV10", "program": "dft", "energy_above_hull_meV_per_atom": 77, "magnetic_order": "none"}, "notes_on_the_results": {"notes": ["By Löwdin's projections, Bi's p orbital along the axis of Vzz holds 1.39 electrons, and the two across it 1.32 each on average. These counts move charge from anions to cations, so they compare only between sites with like neighbours, and to about 0.03 electron. In our tests an imbalance of under 0.2 electron followed the gradient poorly."]}, "run_times": {"this_property": ["r²SCAN+rVV10 single point with electric field gradients (7 atoms, 147 k-points, 800 eV cutoff): 39 s on 4 vCPUs (AMD EPYC).", "r²SCAN+rVV10 single point (7 atoms, 147 k-points): 15 s on 4 vCPUs (AMD EPYC).", "Together these used 3.6 vCPU-minutes."]}}